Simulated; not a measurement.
{"formula": "CaC2", "space_group": "I4/mmm", "property": "lattice thermal conductivity", "of": {"temperature_K": 300}, "method": {"name": "harmonic phonons by finite displacements in r²SCAN", "program": "Our DFT code for the forces and phonopy 4.13 for the interpolation, with our own scripts for the force constants and sums", "known_error": "In our tests of r²SCAN, 11 of 136 crystals with a measured structure had an imaginary mode, and in 7 crystals whose lowest mode was at 20i to 73i cm⁻¹, VASP's lay within 9 cm⁻¹ of it."}, "notes": ["Wavevectors q are in the reciprocal axes of the conventional cell.", "The remaining notes are on the crystal's structure and ground state.", "The gap in r²SCAN is typically 20 to 30% too narrow, by our tests."], "values": {"conductivity_W_per_m_K": null}, "structure": {"cell": {"a": 3.866, "c": 6.393}, "sites": [["Ca", "2a", 0, 0, 0], ["C", "4e", 0, 0, 0.4021]], "relaxed_in": "r²SCAN", "starting_structure": "a calculated one from the Materials Project"}, "ground_state": {"method": "r²SCAN", "program": "our DFT code", "energy_above_hull_meV_per_atom": 94, "magnetic_order": "none"}, "notes_on_the_results": {"notes": ["No conductivity was calculated, since the Boltzmann equation needs every phonon to be real.", "There are imaginary modes at 2 of the 21 wavevectors that were calculated. The lowest calculated mode is 17i cm⁻¹ at q = (1/4, 1/4, 0). It has 58% of its kinetic energy on Ca and 42% on C, and moves the atoms mostly along c. C moves furthest. So the crystal would probably distort at 0 K, unless zero-point motion prevents it. Heat can make such a structure stable, which harmonic phonons can't show."]}, "run_times": {"this_property": ["Our DFT code, r²SCAN single point, 25 runs: from 6 s (3 atoms, 8×8×8 k-mesh) to 24 s (12 atoms, 128 k-points) on 4 vCPUs (AMD EPYC), summing to 6.8 min.", "Our DFT code, r²SCAN single point, 35 runs (24 atoms, 64 k-points): 8 to 17 s each on 16 vCPUs (AMD EPYC), summing to 8.0 min.", "Our DFT code, r²SCAN DFPT permittivity and Born charges with their ground state (3 atoms, 7×7×7 k-mesh, further k-points of its own for the field's response): 9 s on 4 vCPUs (AMD EPYC).", "phonopy, phonon spectrum and thermal properties from given force constants (3 atoms): 2 s on 4 vCPUs (Intel Xeon).", "phonopy, phonon density of states from given force constants (3 atoms): 2 s on 4 vCPUs (Intel Xeon).", "Together these used 2.6 vCPU-hours."]}}